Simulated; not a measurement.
{"formula": "Hf3N4", "space_group": "I-43d", "property": "relaxed structure and ground state", "method": {"name": "vdW-DF-cx", "program": "VASP 6.6.1", "in_general": "The crystal is relaxed with density functional theory in VASP, a plane-wave PAW code, using vdW-DF-cx, a nonlocal van der Waals functional, with spin. DFT starts from a learned potential's guess (PET-MAD or PET-OMat) where that lies near the starting structure, and from the starting structure too where the guess goes far. A few collinear magnetic orders are tried wherever a moment survives, and the relaxation keeps the starting symmetry unless such an order lowers it. All this is at 0 K, for perfectly ordered crystals, without zero-point energy, spin–orbit coupling or a Hubbard U. VASP gives the energies, forces and stresses, and our own optimiser moves the atoms and the cell, with the stress corrected for the finite cutoff."}, "structure": {"cell": {"a": 6.662}, "sites": [["Hf", "12a", 0.375, 0, 0.25], ["N", "16c", 0.07, 0.07, 0.07]], "relaxed_in": "vdW-DF-cx", "starting_structure": "a measured one from the Crystallography Open Database", "before_relaxation": {"space_group": "I-43d", "cell": {"a": 6.701}, "sites": [["Hf", "12a", 0.375, 0, 0.25], ["N", "16c", 0.063, 0.063, 0.063]]}}, "values": {"volume_Å3_per_atom": 10.56, "density_g_per_cm3": 13.29, "formation_energy_eV_per_atom": -1.8, "band_gap_eV": 1.08, "least_direct_gap_eV": 1.08, "magnetic_order": "none"}, "measured": ["Measured at an unlisted temperature: a = 6.701 Å (Zerr et al., Nature Materials, 2003; COD 1533300). That crystal was made under high pressure. The relaxed volume is 1.7% smaller. In the measured cell, the relaxed fractional coordinates put every atom within 0.09 Å of its measured place."], "notes_on_the_results": {"notes": ["Relaxed Hf₃N₄: space group I-43d, 14 atoms in the primitive cell, 10.56 Å³ per atom, 13.29 g/cm³", "Neighbours: Hf has 8 N (4 at 2.21 and 4 at 2.41 Å) and 12 Hf (8 at 3.12 and 4 at 3.72 Å). N has 6 Hf (3 at 2.21 and 3 at 2.41 Å).", "Formation energy: −1.800 eV per atom, from hcp Hf (space group P6_3/mmc) and N₂ molecules.", "Magnetism: no moments survive from a start with parallel spins.", "Band gap (vdW-DF-cx): 1.08 eV, direct, at Γ."]}, "run_times": {"this_calculation": ["VASP, vdW-DF-cx single point, 2 runs (14 atoms): 44 s (32 k-points, spin-polarised, light settings) and 48 s (5×5×5 k-mesh) on 16 vCPUs (AMD EPYC).", "The learned potential PET-OMat, finite-difference Hessian to precondition DFT's relaxation (14 atoms): 9 s on 4 vCPUs (AMD EPYC).", "VASP, vdW-DF-cx relaxation (14 atoms, 4×4×4 k-mesh, 4 steps): 2.0 min on 16 vCPUs (Intel Xeon).", "VASP, vdW-DF-cx single point with band energies (14 atoms, 4×4×4 k-mesh, bands at 34 k-points): 58 s on 16 vCPUs (Intel Xeon).", "Together these used 72 vCPU-minutes."]}}